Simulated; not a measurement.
{"fragment": "CHCHCCHC", "formula": "C5H3", "face": "tetragonal MoSi₂(110)", "about": "Part of a network of reactions for the thermal atomic layer deposition of MoSi2 on itself. The slab was cut from the crystal at rev-vdW-DF2's lattice (a = 3.215, c = 7.867 Å), and is 6.8 Å thick, with its lowest 50% of atoms held and Mo and Si outermost. In rev-vdW-DF2 its surface energy is 8% above that of the lowest face that was tried, (112), at chemical potentials midway between those of the film's equilibria with its two neighbouring solids. In rev-vdW-DF2's tests of this slab with Cl, CO and an adatom, a finer k-mesh than the energies' moved an energy of adsorption by up to 0.005 eV (0.2%), a wider cell (where the site was the same) by 0.007 eV (0.3%), and more held layers by 0.04 eV (2.1%), where the percentages are of those energies' mean size. The film is taken to be this form of the crystal, though it may grow in another, or be amorphous.", "method": "Plane-wave PAW DFT. rev-vdW-DF2 made the structures and vibrations, from starts that learned potentials proposed, and r²SCAN+rVV10, optB88-vdW and RPBE are single points on those structures. optB88-vdW is close kin to rev-vdW-DF2, so their agreement shows little, and RPBE has no dispersion, so it binds large fragments too weakly. A star marks what is adsorbed. Each fragment is alone in its cell on a clean face, where a film that grows is crowded and rough. Energies are electronic, with no zero-point energy unless they say so. The slab is Mo28Si56, with its lowest 42 atoms held, in a cell of 1.25 nm² by 22.5 Å, with a dipole correction. Its k-mesh is 2×2 shifted for structures and 3×3 for energies, which are extrapolated from a Gaussian smearing of 0.2 eV. Each energy had a search for lower electronic states. rev-vdW-DF2's also tested for a magnet, and the other methods have spin only where it found one. Free molecules and solids were relaxed in rev-vdW-DF2 too, in cells and meshes of their own, and each method has one cutoff for them and the slab. Atoms count as bonded within 1.22 times the sum of their covalent radii plus 0.1 Å, and hollows of different stacking aren't told apart. Wavenumbers are with the slab held still, so by the reduced mass the stretch of a bond to one of its atoms is too low, by up to about half where that atom is much the lighter.", "search": "The learned potential PET-MAD relaxed 112 starts, which were made by docking it at random sites. It then tried 96 changes to the lowest. Another learned potential relaxed 144 more starts. DFT relaxed 4 of the proposed structures.", "known_errors": ["Against 9 binding energies of H, O and small molecules on Ru, Rh and Ir, derived from measurements, the mean absolute error was 0.33 eV (29% of the mean size) in rev-vdW-DF2, 0.49 (43%) in r²SCAN+rVV10, 0.33 (29%) in optB88-vdW and 0.29 (25%) in RPBE. In rev-vdW-DF2, all of them were too strong. RPBE's error is mostly that of NH₃ and two alkanes, which it binds too weakly or not at all. In rev-vdW-DF2, 7 differences between them of over 0.2 eV (0.61 on average) were 25% off, and 100% had the right sign. So rev-vdW-DF2 missed our pass mark (0.2 eV and 25%, with differences under 50% off and 85% right in sign). Trends between faces are barely tested. No measured case had a halogen, a precursor or a large ligand, or was on Mo or a compound.", "A random 75 early fragments were searched again, about three times as hard and from another seed. In rev-vdW-DF2 that found a state over 0.1 eV lower (3% of a mean formation energy) in 6 of them, by at most 0.8 eV. The larger ones among them had had about 50 to 65 starts on PET-MAD, where later ones have 112."], "first_starts_that_became_something_else_on_PET-MAD": {"cyclo[CCHCCHCH]*": 6, "cyclo[C(CHCH)CCH]*": 2, "cyclo[C(CHC)CHCH]*": 1, "CHCCCHC* + H*": 1}, "formation_energy_eV": {"reaction": "5 CH4(g) → CHCHCCHC* + 8.5 H2(g)", "rev-vdW-DF2": 5.32, "r²SCAN+rVV10": 6.03, "optB88-vdW": 5.38, "RPBE": 7.1, "range": "1.78 eV, 30% of their mean size (0.71 eV without RPBE)", "signs": "agree"}, "in_rev-vdW-DF2": {"bonded": "C to 1 Mo and 2 Si; C to 1 Mo; C to 1 Mo and 1 Si (×2)", "bonds_to_the_slab_Å": {"C1–Si(s)": [1.85, 1.88], "C1–Mo(s)": [2.29], "C2–Mo(s)": [2.27], "C4–Si(s)": [1.95], "C4–Mo(s)": [2.29], "C7–Si(s)": [2.08], "C7–Mo(s)": [2.28]}, "own_bonds_Å": {"C1–C2": 1.46, "C2–H3": 1.1, "C2–C4": 1.44, "C4–C5": 1.44, "C5–H6": 1.1, "C5–C7": 1.4, "C7–H8": 1.1}, "bader_charge_e": -3.07, "bader_charges_e": {"C1": -1.61, "C2": -0.1, "H3": 0.05, "C4": -0.77, "C5": -0.04, "H6": 0.04, "C7": -0.67, "H8": 0.02}, "work_function_eV": {"clean": 4.45, "with_it": 4.22}, "d_band_centre_of_the_bonded_atoms_when_clean_eV": -0.11, "largest_move_of_a_slab_atom_Å": 0.35, "wavenumbers_cm-1": "185 218 257 322 362 423 453 481 536 618 715 752 803 886 1033 1109 1149 1178 1230 1317 1369 2985 3012 3020", "poses_and_their_eV_above_it_on_the_structures_mesh": [["C to 1 Mo and 2 Si; C to 1 Mo; C to 1 Mo and 1 Si (×2)", 0.0], ["C to 2 Mo and 2 Si; C to 1 Mo; C to 1 Mo and 1 Si (×2)", 0.03], ["C to 2 Mo and 2 Si; C to 1 Mo (×2); C to 1 Mo and 1 Si (×2)", 0.07], ["C to 1 Mo and 2 Si; C to 1 Mo; C to 1 Mo and 1 Si (×2)", 0.08]], "structure_Å": "C1 0.00 0.00 0.94; C2 0.99 -0.48 1.90; H3 0.72 -1.09 2.77; C4 2.38 -0.25 1.59; C5 3.49 -0.80 2.33; H6 3.32 -1.07 3.38; C7 4.73 -1.03 1.75; H8 5.44 -1.56 2.39; Si(s) -1.29 -1.07 0.09; Si(s) 0.59 1.38 -0.14; Mo(s) 1.42 -1.47 -0.10; Si(s) 3.09 0.72 0.07; Si(s) 4.04 -2.01 0.05; Mo(s) 5.64 0.06 -0.05"}, "run_times": ["a search for a fragment's poses with the learned potential PET-MAD (92 atoms): 783 s on 16 vCPUs (Intel Xeon).", "relaxations with a learned potential, and not DFT (92 atoms): 21 s on one shared H100.", "rev-vdW-DF2 relaxation of a slab, 5 runs (84 to 92 atoms): 23 to 293 s each on 16 vCPUs (AMD EPYC, Intel Xeon).", "rev-vdW-DF2 single point on a slab, with a search for lower electronic states, 4 runs (84 to 92 atoms): 35 to 490 s each on 16 vCPUs (AMD EPYC, Intel Xeon).", "r²SCAN+rVV10 single point on a slab, with a search for lower electronic states, 2 runs (84 to 92 atoms): 121 to 251 s each on 16 vCPUs (AMD EPYC, Intel Xeon).", "optB88-vdW single point on a slab, with a search for lower electronic states, 2 runs (84 to 92 atoms): 63 to 84 s each on 16 vCPUs (Intel Xeon).", "RPBE single point on a slab, with a search for lower electronic states, 2 runs (84 to 92 atoms): 43 to 101 s each on 16 vCPUs (AMD EPYC, Intel Xeon).", "rev-vdW-DF2 force constants of an adsorbate by finite differences in the DFT code, 2 runs (92 atoms): 802 to 1,019 s each on 16 vCPUs (Intel Xeon)."]}